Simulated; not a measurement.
{"formula": "Ra2SrUO6", "space_group": "P2_1/c", "property": "electric field gradients and quadrupole couplings", "method": {"name": "r²SCAN", "program": "dft", "known_error": "In our tests on 74 crystals, 83 quadrupole couplings of various elements lay typically 10% from the measured ones, and within 25% four times in five, though small ones can be far off."}, "notes": ["The gradients are for atoms at rest. Vzz is the tensor's principal value of largest size. A coupling is the size of eQVzz/h, for the isotope's tabulated quadrupole moment Q (Stone, IAEA, INDC(NDS)-0833, 2021). A site's number counts its element's sites in the structure's order. The gradients are calculated with harder PAW data than usual, which can change the gradients at elements other than U by about a tenth.", "Spin–orbit coupling is left out, which can move the gradients at and beside U. In our tests it moved some heavy elements' by next to nothing, and Bi's in Bi₂Se₃ by over half.", "The remaining notes are on the crystal's structure and ground state.", "Nearly all the compounds of Ra from which the hull is built are copies of like elements' compounds, so a missing competing phase is likelier than usual.", "Where empty 5f levels set the gap, that in r²SCAN can be far narrower than a hybrid functional's, and we haven't tested it against measurement.", "With spin–orbit coupling a gap in r²SCAN is usually too narrow, so it needn't be nearer the real one than the gap without."], "caution": "Some of these results are doubtful; see the notes after them.", "values": {"sites": {"Ra": {"Vzz_1e21_V_per_m2": -15.2, "asymmetry": 0.08}, "Sr": {"Vzz_1e21_V_per_m2": -1.44, "asymmetry": 0.83, "isotope": "87Sr", "quadrupole_coupling_size_MHz": 10.6, "highest_NQR_line_MHz": 1.67}, "U": {"Vzz_1e21_V_per_m2": -7.04, "asymmetry": 0.92, "Vzz_axis": "at 48° to its shortest bond (to O)"}, "O1": {"Vzz_1e21_V_per_m2": -0.75, "asymmetry": 0.17, "isotope": "17O", "quadrupole_coupling_size_MHz": 0.463, "highest_NQR_line_MHz": 0.138}, "O2": {"Vzz_1e21_V_per_m2": -0.55, "asymmetry": 0.5, "isotope": "17O", "quadrupole_coupling_size_MHz": 0.342, "highest_NQR_line_MHz": 0.098}, "O3": {"Vzz_1e21_V_per_m2": -0.55, "asymmetry": 0.68, "isotope": "17O", "quadrupole_coupling_size_MHz": 0.342, "highest_NQR_line_MHz": 0.095}}}, "structure": {"cell": {"a": 6.374, "b": 6.328, "c": 10.952, "beta": 125.24}, "sites": [["Ra", "4e", 0.2562, 0.018, 0.7505], ["Sr", "2a", 0, 0, 0], ["U", "2d", 0.5, 0, 0.5], ["O", "4e", 0.2005, 0.0139, 0.2725], ["O", "4e", 0.2873, 0.7073, 0.0373], ["O", "4e", 0.3369, 0.2463, 0.041]], "relaxed_in": "r²SCAN", "starting_structure": "a guess, made by putting other elements into another crystal's structure, with its cell estimated from like compounds, by learned potentials and a fit to DFT's volumes"}, "ground_state": {"method": "r²SCAN", "program": "dft", "energy_above_hull_meV_per_atom": 0, "magnetic_order": "none"}, "notes_on_the_results": {"notes": ["Where the asymmetry is near 1, Vzz's sign and axis say little."]}, "run_times": {"this_property": ["r²SCAN single point with electric field gradients (20 atoms, 120 k-points, 800 eV cutoff): 15 s on 16 vCPUs (AMD EPYC)."]}}